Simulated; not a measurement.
{"formula": "Ca3Ir2Zn3", "space_group": "Cmcm", "property": "Mössbauer parameters", "of": {"nucleus": "193Ir"}, "method": {"name": "r²SCAN", "program": "dft", "known_error": "These runs use's own PAW data, which differ from the ground state's."}, "notes": ["Spin–orbit coupling is left out, which can move the gradients at and beside Ir. In our tests it moved some heavy elements' by next to nothing, and Bi's in Bi₂Se₃ by over half.", "Where the asymmetry is near 1, the signs and Vzz's axis say little."], "structure": {"cell": {"a": 4.295, "b": 10.319, "c": 15.362}, "sites": [["Ca", "4c", 0, 0.1341, 0.25], ["Ca", "8f", 0, 0.4261, 0.1039], ["Ir", "8f", 0, 0.2805, 0.6072], ["Zn", "4c", 0, 0.8268, 0.25], ["Zn", "8f", 0, 0.1495, 0.0367]], "relaxed_in": "r²SCAN", "starting_structure": "a calculated one from the Open Quantum Materials Database"}, "values": {"sites": {"Ir": {"isomer_shift_mm_per_s": 1.23, "quadrupole_splitting_mm_per_s": -1.73, "Vzz_1e21_V_per_m2": -10.1, "asymmetry": 0.83, "Vzz_axis": "towards a neighbouring Zn"}}}, "ground_state": {"method": "r²SCAN", "program": "dft", "energy_above_hull_meV_per_atom": 48, "magnetic_order": "none"}, "notes_on_the_results": {"notes": ["The parameters are for atoms at rest. Velocities are for the γ ray of 73 keV. The splitting has the sign of eQVzz, for the ground level's tabulated quadrupole moment Q of +751 mb (Stone, IAEA, INDC(NDS)-0833, 2021).", "By Löwdin's projections in the DFT code, Ir's d orbitals hold 8.55 electrons, and dxy + dx²−y² − (dxz + dyz)/2 − dz² is +0.04, with z along the axis of Vzz. These counts move charge from anions to cations, so they compare only between sites with like neighbours, and to about 0.03 electron. A positive imbalance makes Vzz more positive, but uneven p orbitals, which aren't counted, often outweigh it.", "The isomer shift is against Ir metal, from the density at the nucleus by a straight line that is fitted to the measured shifts of 7 sites. So few sites make the known error itself unsure, and five of them are complex ions, which we calculated in salts of our own choice."]}, "run_times": {"this_property": ["r²SCAN single point with electric field gradients (16 atoms, 720 k-points): 1.7 min on 4 vCPUs (Intel Xeon).", "r²SCAN single point with electric field gradients on a coarser k-mesh as a check (16 atoms, 288 k-points): 42 s on 4 vCPUs (Intel Xeon).", "r²SCAN single point (16 atoms, 288 k-points): 15 s on 16 vCPUs (AMD EPYC).", "Together these used 14 vCPU-minutes."]}}